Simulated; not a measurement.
{"formula": "MgTi11O20", "space_group": "Pm", "property": "band gap", "method": {"name": "HSE06, without phonons or spin–orbit coupling", "program": "dft", "known_error": "In our tests on seven magnetic oxides of Ti or V, HSE06's gap was 0.9 to 2.2 eV wider than the measured one."}, "notes": ["Whether the gap is direct is left open, since the calculated cell is nearly 4 copies of a smaller one, whose bands it folds together.", "HSE06 can hold up moments and open a false gap in a compound that is really a metal, as many with one d electron or a mixed valence are.", "The remaining notes are on the crystal's structure and ground state.", "r²SCAN+U can choose the wrong magnetic order, or give one to a crystal that really has none.", "A U can give moments to a compound with one d electron that really has none, as it does the metal SrVO₃, and VO₂, whose ions really pair.", "With a U, an order of the d orbitals can distort a crystal far more than it really does."], "caution": "The crystal's structure or ground state is in some doubt; see the notes after the results.", "structure": {"cell": {"a": 7.536, "b": 10.024, "c": 10.569, "beta": 109.93}, "sites": [["Mg", "1a", 0, 0, 0], ["Mg", "1b", 0.3117, 0.5, 0.541], ["Ti", "1a", 0.0039, 0, 0.5018], ["Ti", "1a", 0.4892, 0, 0.2444], ["Ti", "1a", 0.5077, 0, 0.7462], ["Ti", "1b", 0.3003, 0.5, 0.0379], ["Ti", "1b", 0.8022, 0.5, 0.7887], ["Ti", "1b", 0.8043, 0.5, 0.2861], ["Ti", "2c", 0.3314, 0.1858, 0.9943], ["Ti", "2c", 0.336, 0.191, 0.498], ["Ti", "2c", 0.4678, 0.3127, 0.7947], ["Ti", "2c", 0.4693, 0.3122, 0.292], ["Ti", "2c", 0.8328, 0.1843, 0.2458], ["Ti", "2c", 0.8401, 0.1864, 0.7453], ["Ti", "2c", 0.9672, 0.3098, 0.0436], ["Ti", "2c", 0.974, 0.3182, 0.5406], ["O", "1a", 0.284, 0, 0.0653], ["O", "1a", 0.2971, 0, 0.5592], ["O", "1a", 0.7865, 0, 0.3205], ["O", "1a", 0.7949, 0, 0.8088], ["O", "1b", 0.0107, 0.5, 0.9739], ["O", "1b", 0.0187, 0.5, 0.4655], ["O", "1b", 0.5101, 0.5, 0.2254], ["O", "1b", 0.5195, 0.5, 0.7303], ["O", "2c", 0.0543, 0.1908, 0.9077], ["O", "2c", 0.0652, 0.1822, 0.4177], ["O", "2c", 0.2411, 0.3239, 0.1325], ["O", "2c", 0.2604, 0.315, 0.6295], ["O", "2c", 0.3794, 0.3707, 0.926], ["O", "2c", 0.3852, 0.3615, 0.4294], ["O", "2c", 0.421, 0.1347, 0.3588], ["O", "2c", 0.4326, 0.134, 0.8521], ["O", "2c", 0.5472, 0.1826, 0.1623], ["O", "2c", 0.5644, 0.1817, 0.6573], ["O", "2c", 0.7392, 0.3196, 0.3713], ["O", "2c", 0.7446, 0.3171, 0.8759], ["O", "2c", 0.8737, 0.3694, 0.1727], ["O", "2c", 0.8763, 0.3638, 0.6799], ["O", "2c", 0.926, 0.1405, 0.1065], ["O", "2c", 0.9311, 0.1316, 0.6148]], "relaxed_in": "r²SCAN+U (U = 1.4 eV on Ti)", "starting_structure": "a calculated one from the Materials Project"}, "values": {"band_gap_eV": 1.25, "gap_type": null, "least_direct_gap_eV": null, "sizes_of_the_largest_moments_within_atomic_spheres_μB": {"Ti": 0.68}}, "ground_state": {"method": "r²SCAN+U", "program": "dft", "energy_above_hull_meV_per_atom": 1, "band_gap_eV": 0.57, "magnetic_order": "ferrimagnetic", "kind_of_order_is_decided_in_this_method": false}, "notes_on_the_results": {"notes": ["The remaining notes are on the crystal's structure and ground state.", "The crystal's relaxation began in space group P2_1/m with 64 atoms in the primitive cell, and didn't keep that symmetry.", "The magnetic order is undecided, since the runs disagree on how the lowest states rank.", "Against the structure on which the magnetic orders were first compared, the lowest one's relaxation shifts atoms by up to 0.15 Å."]}, "run_times": {"this_property": ["HSE06 single point with band energies (64 atoms, 6 k-points, bands at 8 k-points, spin-polarised): 2.7 min on 32 vCPUs (AMD EPYC)."]}}